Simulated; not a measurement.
{"formula": "SnS2", "space_group": "P6_3mc", "property": "point defect", "of": {"defect": "S on Sn's site"}, "method": {"name": "HSE06 supercell at one k-point, with the atoms held where r²SCAN+rVV10 left them after a search in PBEsol, and corrected for its size", "program": "VASP 6.6.1, with our DFT code for the band gap and the permittivities, and pydefect 0.10.1 for the correction", "known_error": "This sort of defect wasn't checked systematically, but donors' levels deeper than 0.1 eV were 0.3 eV from measured ones on average, and anion vacancies' 0.5 eV."}, "notes": ["Charges from +2 to 0 were calculated, in a supercell of 54 atoms whose images lie 11.0 Å apart. There, at one mean-value k-point, away from Γ, VASP relaxed eight defect structures with PBEsol, and then, with r²SCAN+rVV10, the best at each charge that the defect held. A relaxation stops, often at its first step in the second functional, once it is predicted to gain under 4 meV more in the first or 8 meV in the second, and that gain is counted. One that runs out of steps may have up to 50 meV left. The size correction (after Kumagai and Oba) uses a static permittivity of 5.5 to 16.8 by axis.", "Only the nearest neighbours are listed, so longer bonds may be left out.", "The remaining notes are on the crystal's structure and ground state.", "The gap in r²SCAN+rVV10 is typically 20 to 30% too narrow, by our tests."], "caution": "Some of these results are doubtful; see the notes after them.", "structure": {"cell": {"a": 3.661, "c": 11.943}, "sites": [["Sn", "2b", "1/3", "2/3", 0], ["S", "2a", 0, 0, 0.1227], ["S", "2b", "1/3", "2/3", 0.3774]], "relaxed_in": "r²SCAN+rVV10", "starting_structure": "a calculated one from the Materials Project"}, "values": {"host_band_gap_eV": 2.15, "stable_charges": [1, 0], "further_charges_may_be_stable": true, "transition_levels": [{"charges": "+1/0", "above_valence_band_eV": 0.25, "below_conduction_band_eV": 1.9}]}, "ground_state": {"method": "r²SCAN+rVV10", "program": "our DFT code", "energy_above_hull_meV_per_atom": 0, "magnetic_order": "none"}, "notes_on_the_results": {"notes": ["VASP then ran HSE06 on two of the defect's structures and on the perfect cell, with the atoms held. Those are the states that were stable in r²SCAN or might become so, and the hybrid hasn't tested any other charge. The valence-band top is the perfect cell's highest level, moved by r²SCAN's step from its k-point to the true top, and the gap of 2.2 eV is HSE06's by our DFT code. These values leave out spin–orbit coupling, which hardly changes the ground state's gap.", "As the Fermi level rises through the gap, the defect's charge goes from +1 to 0. (+1/0) lies 0.25 eV above the valence-band top and 1.90 eV below the conduction-band bottom. No negative state was found to be stable in the gap.", "Counting from the valence-band top, the study from r²SCAN+rVV10's energies, in the same gap, has (+1/0) at 0.30 eV.", "At a charge of +1, with one unpaired electron and 80% of the atoms' spin on six S, it has 6 S at 2.38 to 2.44 Å, where Sn had 6 S at 2.57 Å. At a charge of 0, it has 6 S at 2.44 to 2.49 Å, where Sn had 6 S at 2.57 Å.", "No run was made at a negative charge, since the search stops where PBEsol shows no level of the defect's own for more electrons, so such a state isn't ruled out."]}, "run_times": {"this_property": ["Our DFT code, r²SCAN single point, 2 runs (6 atoms): 9 s (98 k-points) and 13 s (400 k-points) on 4 vCPUs (Intel Xeon).", "Our DFT code, r²SCAN single point with band energies, 4 runs (6 atoms): from 7 s (192 k-points, bands at 4 k-points) to 19 s (98 k-points, bands at 64 k-points) on 4 vCPUs, summing to 45 s.", "Our DFT code, HSE06 single point with band energies (6 atoms, 98 k-points, bands at 4 k-points): 38 s on 16 vCPUs (AMD EPYC).", "Our DFT code, r²SCAN DFPT Γ-point phonons, permittivity and Born charges with their ground state (6 atoms, 192 k-points, further k-points of its own for the field's response): 18 s on 16 vCPUs (AMD EPYC).", "pydefect, finite-size charge corrections, 6 runs: 2 to 3 s each on 4 vCPUs (AMD EPYC), summing to 15 s.", "Its runs, timed or not, include those on the perfect crystal, and the semilocal search for the defect's structures."]}}